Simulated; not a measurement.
{"property": "core-level binding energies and their shifts (XPS)", "molecule": "PMe3", "molecule_name": "trimethylphosphine", "structure_from": "One conformer of a single free molecule, which r²SCAN+rVV10 in our DFT code relaxed from the learned potential OrbMol's. Some such vapours are largely dimers, and some of these compounds may never have been made.", "series": ["Core levels of compounds of P, as free molecules, changing the ligands", "Core levels of the compounds MMe3, as free molecules, changing the central atom M"], "definition": "A binding energy is the energy that takes one electron out of that atom's core shell, with the other electrons relaxed and the nuclei held, as in the main line of an X-ray photoelectron spectrum (XPS). It counts from the vacuum level. A shift is this line less the other, so that a positive one is a higher binding energy. Its initial-state part is the change in the depth of the shell's Kohn–Sham level without a hole, and its final-state part is the rest, which is negative where the hole is better screened. Satellites, multiplets and vibrations are left out.", "method": "Plane-wave PAW DFT in VASP 6.6.1, in r²SCAN, HSE06, RPBE and PBEsol, all on that one structure, with a cutoff of 450 eV, real-space projectors, Gaussian smearing of 0.05 eV and a cube 15 Å wide, with the Coulomb kernel cut off. The PAW files are P_GW, C and H. Each energy is the difference of two self-consistent total energies, with and without the hole (ΔSCF). The hole is spherical and has no spin, and the rest of the core is frozen. The runs have no spin. The electron leaves the molecule. With a hole the bands' fillings are held, with few or no empty bands, so VASP's warnings of too few bands and of their order are expected. The energy is minimised until a step gains under 3 meV, or for at most 40 steps (twice, if those still gain over 30), in PBEsol from the ground state's orbitals, and then in each other functional from the last one's. That aims at the state which grows out of the ground state, though where the hole pulls an empty level down, electrons can drift into it. Charges are Bader's, from critic2, and count the hole's own. They're only a rough guide to a shift, since a hole makes its atom's basin swell, and the border between two atoms of one element moves easily.", "scale": "The calculation gives only differences, so each functional is made to match one measured line of each element, which no shift depends on: P 2p3/2 at 137.04 eV in PH3 gas (our estimate from the 136.87 eV of Perry et al., 1974, on a later calibration); C 1s at 290.84 eV in CH4 gas (as given by Wang and Chong, 2025).", "known_errors": "Our lab check was on free molecules. r²SCAN missed 90 measured shifts between two gases or two atoms of one by 0.14 eV on average, or 7% of their mean size (HSE06 by 0.16 eV, RPBE by 0.21 eV and PBEsol by 0.17 eV), and by 0.8 at most, and had the right sign in 86 of the 86 of 0.2 eV or more. That met our own marks. On the molecules by which we chose the PAW files, r²SCAN's shifts differed on average from those of all-electron PySCF, whose whole core relaxes, by 0.25 eV for P (7%; 6 molecules; 0.10 eV in the final-state part alone) and 0.05 eV for C (1%; 10 molecules; 0.03 eV in the final-state part alone). A line also depends on its structure: bonds 0.02 Å shorter moved one molecule's Hf 4f by 0.22 eV.", "second_code": "PySCF repeated the shifts on the same structures, also with a spherical hole that has no spin, but always in the line's own shell, and with the whole core relaxed. Its r²SCAN has all electrons, scalar relativity (X2C), and Dyall's triple-zeta basis, with its core functions on the hole's atom. That missed 84 of our check's measured shifts by 0.14 eV on average, or 7%, where VASP's r²SCAN missed them by 0.13. Its CCSD(T) correlates the valence of a Hartree–Fock state, in which our own script holds the hole as a fixed potential. It has no relativity, and def2-TZVP, which is uncontracted on the hole's atom. That missed 59 of our check's measured shifts by 0.07 eV on average, or 3%, where VASP's r²SCAN missed them by 0.10.", "lines": [{"line": "P 2p3/2", "atom": "P1", "which_is": "P bonded to 3 C", "atoms_like_it_with_itself": 1, "bond_lengths_ang": {"C": [1.84, 1.84, 1.84]}, "binding_energy_eV": {"r²SCAN": 135.84, "HSE06": 135.87, "RPBE": 135.82, "PBEsol": 135.91}, "shifts": [{"from": "free PH3's P bonded to 3 H", "eV": {"r²SCAN": -1.2, "HSE06": -1.17, "RPBE": -1.22, "PBEsol": -1.13}, "initial-state_part_in_r²SCAN_eV": -0.45, "final-state_part_in_r²SCAN_eV": -0.75}], "that_shift_in_PySCF": {"eV": {"r²SCAN": -1.22, "CCSD(T)": -1.15}}, "in_r²SCAN": {"bader_charge_without_and_with_the_hole_e": [1.51, 0.44]}}, {"line": "C 1s", "atom": "C2", "which_is": "C bonded to 3 H and P", "atoms_like_it_with_itself": 3, "bond_lengths_ang": {"H": [1.09, 1.09, 1.09], "P": [1.84]}, "binding_energy_eV": {"r²SCAN": 290.29, "HSE06": 290.3, "RPBE": 290.25, "PBEsol": 290.33}, "shifts": [{"from": "free CH4's C bonded to 4 H", "eV": {"r²SCAN": -0.55, "HSE06": -0.54, "RPBE": -0.59, "PBEsol": -0.51}, "initial-state_part_in_r²SCAN_eV": 0.4, "final-state_part_in_r²SCAN_eV": -0.95}], "that_shift_in_PySCF": {"eV": {"r²SCAN": -0.56, "CCSD(T)": -0.56}}, "in_r²SCAN": {"bader_charge_without_and_with_the_hole_e": [-0.56, -1.31]}}], "agreement_of_the_functionals": {"shifts_whose_sign_they_agree_on": 2, "shifts_whose_sign_they_disagree_on": 0, "their_mean_span": "0.09 eV, or 10% of the shifts' mean size"}, "structure": {"about": "In Å. The atoms with lines are numbered.", "atoms": ["P1 0.00 0.00 0.00", "C2 -0.29 -1.82 -0.01", "C 0.61 0.18 1.73", "H -0.06 -0.30 2.45", "H 1.60 -0.26 1.81", "H 0.70 1.24 1.98", "H -0.89 -2.14 0.85", "H 0.66 -2.34 0.00", "H -0.81 -2.10 -0.93", "C -1.73 0.57 0.25", "H -2.22 0.06 1.08", "H -2.31 0.39 -0.66", "H -1.74 1.65 0.43"]}, "run_times": ["a molecule's ground state and core hole in PySCF, in r²SCAN, 2 runs (13 atoms): 94 to 106 s each on 16 vCPUs (AMD EPYC).", "a molecule's ground state and core hole in PySCF, in CCSD(T), 2 runs (13 atoms): 258 to 409 s each on 16 vCPUs (AMD EPYC, Intel Xeon)."]}